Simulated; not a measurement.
{"formula": "V2CrGa", "space_group": "Ama2", "property": "electric field gradients and quadrupole couplings", "method": {"name": "r²SCAN", "program": "dft", "known_error": "In our tests on 74 crystals, none a known magnet or with a U, 83 quadrupole couplings lay typically 10% from the measured ones, but small ones can be far off, and in four salts with nearly degenerate d orbitals Fe's Mössbauer splittings were mostly 1.6 to 3 times too large."}, "notes": ["The gradients are for atoms at rest. Vzz is the tensor's principal value of largest size. A coupling is the size of eQVzz/h, for the isotope's tabulated quadrupole moment Q (Stone, IAEA, INDC(NDS)-0833, 2021). A site's number counts its element's sites in the structure's order.", "The remaining notes are on the crystal's structure and ground state.", "r²SCAN puts the magnetic metals Cr, Fe and Co too low in energy beside many of their compounds, so one that has been made can seem unstable, most of all where that element is among its competing phases.", "r²SCAN can give a metal moments that are too large, or that the real one lacks, and can choose the wrong order.", "r²SCAN's large moments on V made several metals' volumes over 5% too large in our tests."], "caution": "Some of these results are doubtful; see the notes after them.", "structure": {"cell": {"a": 4.791, "b": 6.826, "c": 6.808}, "sites": [["V", "4a", 0, 0, 0], ["V", "4b", 0.25, 0.1267, 0.3771], ["Cr", "4b", 0.25, 0.3684, 0.1206], ["Ga", "4b", 0.25, 0.2477, 0.7482]], "relaxed_in": "r²SCAN", "starting_structure": "a calculated one from the Open Quantum Materials Database"}, "values": {"sites": {"V1": {"Vzz_1e21_V_per_m2": -1.59, "asymmetry": 0.67, "isotope": "51V", "quadrupole_coupling_size_MHz": 2.0, "highest_NQR_line_MHz": 0.408}, "V2": {"Vzz_1e21_V_per_m2": -1.86, "asymmetry": 0.42, "isotope": "51V", "quadrupole_coupling_size_MHz": 2.34, "highest_NQR_line_MHz": 0.492}, "Cr": {"Vzz_1e21_V_per_m2": 1.58, "asymmetry": 0.8, "isotope": "53Cr", "quadrupole_coupling_size_MHz": 5.73, "highest_NQR_line_MHz": 3.16}, "Ga": {"Vzz_1e21_V_per_m2": 1.56, "asymmetry": 0.89, "Vzz_axis": "at 82° to its shortest bond (to Cr)", "isotope": "69Ga", "quadrupole_coupling_size_MHz": 6.45, "highest_NQR_line_MHz": 3.63}}}, "ground_state": {"method": "r²SCAN", "program": "dft", "energy_above_hull_meV_per_atom": 43, "magnetic_order": "ferrimagnetic"}, "notes_on_the_results": {"notes": ["By Löwdin's projections, Ga's p orbital along the axis of Vzz holds 0.97 electrons, and the two across it 0.97 each on average. These counts move charge from anions to cations, so they compare only between sites with like neighbours, and to about 0.03 electron. In our tests an imbalance of under 0.2 electron followed the gradient poorly.", "At V1, V2 and Cr, a coarser mesh of k-points may change the gradient by up to a quarter, or by 0.04 × 10²¹ V/m² where it is small.", "The gradients are those of the magnetic state, whose order, uneven filling of the orbitals or slight distortion can give a site a gradient or an asymmetry that the structure's symmetry forbids. Where it makes a site's atoms differ, the largest is given. Vzz runs from −1.59 to −1.44 at V1. An NQR line leaves out the hyperfine field of that order, which would split it.", "Where the asymmetry is near 1, Vzz's sign and axis say little.", "The remaining notes are on the crystal's structure and ground state.", "In its magnetic order, a distortion shifts atoms by up to 0.04 Å, which is averaged out in the structure that is given."]}, "run_times": {"this_property": ["r²SCAN single point with electric field gradients, 2 runs (8 atoms, spin-polarised): 3.1 min (1,694 k-points) and 5.8 min (3,456 k-points) on 16 vCPUs (AMD EPYC).", "r²SCAN single point (8 atoms, 768 k-points, spin-polarised): 1.8 min on 16 vCPUs (AMD EPYC).", "Together these used 2.9 vCPU-hours."]}}